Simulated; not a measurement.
{"formula": "Ba8Au2P", "space_group": "C2/m", "property": "relaxed structure and formation energy", "method": {"name": "r²SCAN", "program": "dft", "known_error": "On alloys and other crystals with few anions or none in our tests, it missed measured formation enthalpies by 0.05 eV per atom and volumes by 1.5% on average. Its competing phases and elements may have used any of our builds. Put on one zero, their energies agreed within 0.13 meV per atom in nine of ten, but about one magnetic run in fifty ended in another state."}, "notes": ["A learned potential took the relaxation's first steps, and DFT finished it. No distortion of lower symmetry was looked for, except any that an order of spins or orbitals brings, so the crystal may be unstable against one.", "The values with spin–orbit coupling rest on a further run, with no atom moved and the spins started along c. All the others leave it out.", "The hull is built from a list of measured and predicted phases of these elements, in the same method. Most of those were relaxed by a learned potential and then loosely by DFT, which in a few left the potential's cell as it was.", "In our tests the cohesive energies of 22 transition metals missed by 0.4 eV per atom on average, and a compound carries its elements' errors in proportion.", "The states at the Fermi level are averaged over about 0.1 eV.", "A label such as Ba1 counts that element's sites, in the structure's order.", "The formation energy is relative to bcc Ba, fcc Au and black P (measured enthalpies usually start from red P or else from white P, which lies higher).", "Our list of phases has no other structure of this formula, so none was compared."], "caution": "Some of these results are doubtful; see the notes after them.", "structure": {"cell": {"a": 13.951, "b": 10.352, "c": 8.027, "beta": 107.23}, "sites": [["Ba", "4i", 0.1428, 0, 0.7666], ["Ba", "4i", 0.4287, 0, 0.2441], ["Ba", "8j", 0.1402, 0.2035, 0.2565], ["Au", "4i", 0.312, 0, 0.5387], ["P", "2a", 0, 0, 0]], "relaxed_in": "r²SCAN", "before_relaxation": {"source": "a calculated one from the Alexandria database", "space_group": "C2/m", "cell": {"a": 14.251, "b": 10.26, "c": 8.007, "beta": 107.93}, "sites": [["Ba", "4i", 0.1368, 0, 0.7603], ["Ba", "4i", 0.4255, 0, 0.2405], ["Ba", "8j", 0.145, 0.2059, 0.2489], ["Au", "4i", 0.3115, 0, 0.5403], ["P", "2a", 0, 0, 0]]}}, "values": {"formation_energy_eV_per_atom": -0.546, "energy_above_hull_meV_per_atom": 54, "cohesive_energy_eV_per_atom": 2.96, "band_gap_eV": 0.0, "states_at_fermi_level_per_eV_per_atom": 0.69, "unenhanced_sommerfeld_coefficient_mJ_per_K2_per_mol_of_atoms": 1.63, "density_g_per_cm3": 4.57, "volume_Å3_per_atom": 50.33, "magnetic_order": "ferromagnetic", "kind_of_order_is_decided_in_this_method": false, "net_moment_μB_per_formula_unit": 1.01, "formation_energy_with_spin_orbit_eV_per_atom": -0.546, "band_gap_with_spin_orbit_eV": 0.0, "states_at_fermi_level_with_spin_orbit_per_eV_per_atom": 0.74, "dimensions_of_bonding": 3, "is_polar": false, "nearest_neighbours_Å": {"Ba–P": 3.11, "Ba–Au": 3.24}, "neighbours": {"Ba1": "1 P at 3.11 Å and 1 Au at 3.39 Å (P–Ba–Au 176°)", "Ba2": "2 Au at 3.24 and 3.52 Å (108° apart) and 1 Ba at 4.00 Å", "Ba3": "1 P at 3.18 Å and 2 Au at 3.45 and 3.48 Å", "Au": "7 Ba at 3.24 to 3.52 Å", "P": "6 Ba (2 at 3.11 and 4 at 3.18 Å) [PBa₆ octahedron, angles 83 to 97°]"}, "lowest_mixture_of_other_formulas": [{"formula": "Ba3Au", "space_group": "P6_322", "share_of_atoms": 0.727, "formation_energy_eV_per_atom": -0.436, "structure_is_from": "our own calculations"}, {"formula": "Ba5P3", "space_group": "P6_3/mcm", "share_of_atoms": 0.242, "formation_energy_eV_per_atom": -1.168, "structure_is_by_analogy": true}, {"formula": "Ba", "share_of_atoms": 0.03}], "energy_above_that_mixture_meV_per_atom": 54}, "notes_on_the_results": {"notes": ["The magnetic order is undecided, since the lowest states are too close to rank with confidence. DFT often gives a metal weak moments that the real one lacks, so this one's may not be real."]}, "run_times": {"relaxation_and_ground_state": ["The learned potential PET-MAD, first guess at the structure, which DFT may not use (11 atoms): 13 s on 4 vCPUs (Intel Xeon).", "r²SCAN single point, 2 runs (11 atoms): 20 s (75 k-points, light settings) and 55 s (24 k-points, spin-polarised) on 4 vCPUs (AMD EPYC).", "r²SCAN single point, 9 runs (spin-polarised, light settings): from 19 s (11 atoms, 64 k-points) to 1.7 min (11 atoms, 75 k-points) on 16 vCPUs (AMD EPYC), summing to 7.3 min.", "r²SCAN relaxation, 4 runs (11 atoms): from 18 s (175 k-points, 2 steps) to 2.5 min (75 k-points, spin-polarised, 9 steps) on 16 vCPUs (AMD EPYC), summing to 4.2 min.", "r²SCAN single point with band energies (11 atoms, 175 k-points, bands at 132 k-points, spin-polarised): 85 s on 16 vCPUs (AMD EPYC).", "r²SCAN single point with density of states (11 atoms, 36 k-points, 288-point k-mesh for the density of states, spin-polarised): 42 s on 16 vCPUs (AMD EPYC).", "r²SCAN+SOC single point with density of states (11 atoms, 36 k-points, 288-point k-mesh for the density of states): 1.9 min on 16 vCPUs (AMD EPYC).", "Together these used 4.2 vCPU-hours."]}}